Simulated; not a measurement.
{"formula": "Mg4Pt3Au", "space_group": "R-3m", "property": "Mössbauer parameters", "of": {"nucleus": "197Au"}, "method": {"name": "r²SCAN", "program": "dft", "known_error": "Those of linear gold(I) were 11 to 38% too small, and those of square-planar gold(III) up to 1.9 mm/s off, most of all where the measured one is near zero."}, "notes": ["Spin–orbit coupling is left out, which can move the gradients at and beside Pt and Au. In our tests it moved some heavy elements' by next to nothing, and Bi's in Bi₂Se₃ by over half.", "The line was fitted to shifts from −1.47 to +2.45 mm/s, so one outside that range may be further off."], "values": {"sites": {"Au": {"isomer_shift_mm_per_s": null, "quadrupole_splitting_mm_per_s": 0.09, "Vzz_1e21_V_per_m2": 0.86, "asymmetry": 0, "Vzz_axis": "along c (towards a neighbouring Mg)"}}}, "structure": {"cell": {"a": 4.485, "c": 21.99}, "sites": [["Mg", "6c", 0, 0, 0.1232], ["Mg", "6c", 0, 0, 0.3733], ["Pt", "3a", 0, 0, 0], ["Pt", "6c", 0, 0, 0.2501], ["Au", "3b", 0, 0, 0.5]], "relaxed_in": "r²SCAN", "starting_structure": "a calculated one from the Alexandria database"}, "ground_state": {"method": "r²SCAN", "program": "dft", "energy_above_hull_meV_per_atom": 33, "magnetic_order": "none"}, "notes_on_the_results": {"notes": ["The parameters are for atoms at rest. Velocities are for the γ ray of 77.3 keV. The splitting has the sign of eQVzz, for the ground level's tabulated quadrupole moment Q of +547 mb (Stone, IAEA, INDC(NDS)-0833, 2021).", "At Au the isomer shift comes out as +3.50 mm/s.", "By Löwdin's projections in the DFT code, Au's d orbitals hold 9.82 electrons, and dxy + dx²−y² − (dxz + dyz)/2 − dz² is 0.00, with z along the axis of Vzz. These counts move charge from anions to cations, so they compare only between sites with like neighbours, and to about 0.03 electron. A positive imbalance makes Vzz more positive, but uneven p orbitals, which aren't counted, often outweigh it.", "The isomer shift is against a source in Pt, from the density at the nucleus by a straight line that is fitted to the measured shifts of 12 sites. It misses those by nearly a fifth of their range, so the shift isn't given as a value.", "The remaining notes are on the crystal's structure and ground state.", "Another structure of this formula, one built by analogy with a form of Pt₃AuZn₄, in space group P4/mmm, lies 26 meV per atom below the crystal."]}, "run_times": {"this_property": ["r²SCAN single point with electric field gradients (8 atoms, 2,916 k-points): 44 s on 4 vCPUs (Intel Xeon).", "r²SCAN single point with electric field gradients on a coarser k-mesh as a check (8 atoms, 1,372 k-points): 21 s on 4 vCPUs (Intel Xeon).", "r²SCAN single point (8 atoms, 864 k-points): 36 s on 4 vCPUs (Intel Xeon).", "Together these used 6.7 vCPU-minutes."]}}